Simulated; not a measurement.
{"formula": "Ca2Pd2Cu", "space_group": "C2/c", "property": "relaxed structure and formation energy", "method": {"name": "r²SCAN", "program": "dft", "known_error": "On alloys and other crystals with few anions or none in our tests, it missed measured formation enthalpies by 0.05 eV per atom and volumes by 1.5% on average. Its competing phases and elements may have used any of our builds. Put on one zero, their energies agreed within 0.13 meV per atom in nine of ten, but about one magnetic run in fifty ended in another state."}, "notes": ["A learned potential took the relaxation's first steps, and DFT finished it. No distortion of lower symmetry was looked for, except any that an order of spins or orbitals brings, so the crystal may be unstable against one.", "The hull is built from a list of measured and predicted phases of these elements, in the same method. Most of those were relaxed by a learned potential and then loosely by DFT, which in a few left the potential's cell as it was.", "In our tests the cohesive energies of 22 transition metals missed by 0.4 eV per atom on average, and a compound carries its elements' errors in proportion.", "The states at the Fermi level are averaged over about 0.1 eV.", "The formation energy is relative to fcc Ca, fcc Pd (ferromagnetic in r²SCAN, unlike the real metal; the moments lower that metal by about 10 meV per Pd atom) and fcc Cu."], "structure": {"cell": {"a": 9.725, "b": 5.53, "c": 7.854, "beta": 104.16}, "sites": [["Ca", "8f", 0.1506, 0.1356, 0.152], ["Pd", "8f", 0.1269, 0.3704, 0.5015], ["Cu", "4e", 0, 0.6484, 0.25]], "relaxed_in": "r²SCAN", "before_relaxation": {"source": "a calculated one from the Alexandria database", "space_group": "C2/c", "cell": {"a": 9.855, "b": 5.587, "c": 7.908, "beta": 104.26}, "sites": [["Ca", "8f", 0.1506, 0.1362, 0.1517], ["Pd", "8f", 0.1274, 0.3696, 0.5005], ["Cu", "4e", 0, 0.6535, 0.25]]}}, "values": {"formation_energy_eV_per_atom": -0.561, "energy_above_hull_meV_per_atom": 13, "cohesive_energy_eV_per_atom": 3.81, "band_gap_eV": 0.0, "states_at_fermi_level_per_eV_per_atom": 0.3, "unenhanced_sommerfeld_coefficient_mJ_per_K2_per_mol_of_atoms": 0.71, "density_g_per_cm3": 5.78, "volume_Å3_per_atom": 20.48, "magnetic_order": "none", "dimensions_of_bonding": 3, "is_polar": false, "nearest_neighbours_Å": {"Pd–Cu": 2.55, "Ca–Pd": 2.96}, "neighbours": {"Ca": "6 Pd at 2.96 to 3.10 Å, 4 Cu at 3.25 to 3.37 Å and 5 Ca at 3.51 to 3.65 Å", "Pd": "2 Cu at 2.55 and 2.57 Å, 2 Pd at 2.74 and 2.85 Å and 6 Ca at 2.96 to 3.10 Å", "Cu": "4 Pd (2 at 2.55 and 2 at 2.57 Å) and 8 Ca at 3.25 to 3.37 Å [distorted icosahedron]"}, "lowest_mixture_of_other_formulas": [{"formula": "CaPdCu", "space_group": "Imma", "share_of_atoms": 0.45, "formation_energy_eV_per_atom": -0.485, "structure_is_from": "Alexandria"}, {"formula": "Ca2Pd3Cu", "space_group": "R-3m", "share_of_atoms": 0.3, "formation_energy_eV_per_atom": -0.629, "structure_is_from": "Alexandria"}, {"formula": "Ca3Pd2", "space_group": "R-3", "share_of_atoms": 0.25, "formation_energy_eV_per_atom": -0.621, "structure_is_from": "the Materials Project"}], "energy_above_that_mixture_meV_per_atom": 2}, "notes_on_the_results": {"notes": ["The crystal lies 13 meV per atom above another structure of this formula, one built by analogy with a form of Ca₂Pd₂Ag, in space group Immm. That structure has a formation energy of −0.573 eV per atom and 20.6 Å³ per atom, and is listed with 5 atoms in its primitive cell. On its own mesh of k-points, that structure's gap is zero in r²SCAN.", "No lower state came from starting with parallel spins."]}, "run_times": {"relaxation_and_ground_state": ["The learned potential PET-MAD, first guess at the structure, which DFT may not use (10 atoms): 12 s on 4 vCPUs (AMD EPYC).", "r²SCAN single point, 2 runs (10 atoms): 13 s (192 k-points, light settings) and 17 s (48 k-points, spin-polarised) on 4 vCPUs (Intel Xeon).", "r²SCAN single point, 3 runs (10 atoms): from 9 s (192 k-points, spin-polarised, light settings) to 12 s (450 k-points) on 16 vCPUs (Intel Xeon), summing to 31 s.", "r²SCAN relaxation (10 atoms, 200 k-points, 4 steps): 13 s on 16 vCPUs (Intel Xeon).", "r²SCAN single point with band energies (10 atoms, 240 k-points, bands at 297 k-points): 26 s on 16 vCPUs (Intel Xeon).", "Together these used 21 vCPU-minutes."]}}